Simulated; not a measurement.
{"reaction": "[SiO(H₂SiO₄)(OH)₂]²⁻ + H₄SiO₄ ⇌ [SiO(H₂SiO₄)(H₃SiO₄)(OH)]²⁻ + H₂O", "what": "Exchange of hydroxide, oxide or water for H₄SiO₄, to give Si(IV) with 2 × silicate, at a net charge of −2", "ligand": {"name": "silicate", "as_a_neutral_molecule": "H₄SiO₄", "SMILES_without_its_movable_protons,_and_with_its_donors_numbered": "[O-:1][Si]([O-:2])([O-:3])[O-:4]"}, "about": "An equilibrium in water at 25 °C and infinite dilution, of the sort that decides what wet etches, cleans and polishes dissolve and keep in solution. A complex here has one central atom, and is given in its lowest form found, with whatever number of bound waters that has. Ions and ligands are crossed to fill series, so many of these species would really precipitate, polymerise or react further, or form too slowly to be seen, and none of that is considered.", "series": ["Exchange of hydroxide, oxide or water for H₄SiO₄, to give M(IV) with 2 × silicate, at a net charge of −2", "Exchange of hydroxide, oxide or water for L, with a charge of 0, to give Si(IV) with 2 × L, at a net charge of −2", "Exchange of hydroxide, oxide or water for H₄SiO₄, to give Si(IV) with n × silicate, at a net charge of −2", "Exchange of hydroxide, oxide or water for H₄SiO₄, to give Si(IV) with 2 × silicate, at a net charge of q"], "method": {"solvent": "There are two models of the water, both inside a continuum. The fuller one gives each solute 12 explicit outer waters, beyond any that are bound to its centre. The other has no outer waters. The continuum has no hydrogen bonds, and hydrates small or highly charged ions too weakly, so without outer waters a reaction that neutralises charge is often too favourable by many powers of ten.", "structures": "The learned potential OrbMol-v2, with a cheap continuum and corrections from DFT, searched the number of bound waters, the donors, the protons' places, the shape and the conformation. The lowest forms were then relaxed in B3LYP-D4 by PySCF, in C-PCM water with SMD's radii, with def2-SVP on H to F, def2-TZVP on heavier atoms (less the main groups' f functions), and diffuse functions on N, chalcogens and halogens. They were ranked by their free energy in ωB97M-V, the main method, less 8 kJ/mol for each bound water, which is our estimate of its gain from outer waters. The lowest was given outer waters, as were any close second and any likely form with one or two more bound waters, which may last only among outer ones. The lowest of those was then taken, by that method and the potential's vibrations, or by DFT's own where those were in doubt. It's used in every method. The model with no outer waters uses the form from which that cluster was begun, which needn't be its own lowest. Except under its clusters, a species is described below as it is with no outer waters.", "outer_waters": "The learned potential searched about 250 arrangements of the outer waters on that form, and B3LYP-D4 relaxed the whole of the likeliest cluster in which the solute keeps its protons and ligands. Its vibrations are from one-sided differences of DFT's forces, less the potential's estimate of their anharmonic error. A solute X has the chemical potential of X(H₂O)₁₂, less that of (H₂O)₁₂ at a twelfth of the liquid's concentration. One minimum so stands for the liquid's many arrangements. Bound waters may come off as it relaxes, which leaves more than 12 outer ones, and those further ones are subtracted at water's own chemical potential. The solute's conformation isn't searched again among the waters, so it may keep an inner hydrogen bond that they would really open. A free ligand, or an ion with only water's ligands, usually has the mean of two or three independent searches. Any CCSD(T) value with outer waters is ωB97M-V's, plus what CCSD(T) changes in the reaction without them, in which each proton is for this counted as H₃O⁺ less H₂O. There is none if a species has another form among the waters.", "free_energies": "All methods share the terms for nuclear motion: a rigid rotor with B3LYP-D4's unscaled harmonic vibrations, from differences of its forces, with Grimme's free-rotor entropy for modes under about 100 cm⁻¹. Small imaginary wavenumbers, which waters' nearly free turns often give, count as real. The terms include the spin's multiplicity and the symmetry number, which for a complex and its clusters is that of its donors on the nearest ideal polyhedron, halved if it's chiral and its ligand isn't. A linear complex has the whole molecule's, if that is larger. Other forms, conformers and orbital degeneracy aren't counted. Solutes are at 1 mol/L, and water is the pure liquid.", "energies": "Final energies are single points by PySCF, in the def2-TZVPD basis with density fitting, in SMD's continuum of water at 25 °C, with SMD18's radii for Br and I and at least 2 Å for each metal. Elements past Kr have def2's scalar-relativistic core potentials, and there is no other relativity, no spin–orbit coupling and no counterpoise correction. The second continuum is C-PCM, with 1.2 times the van der Waals radii (1.32 Å for H, and at least 2.4 Å for metals) and no surface tensions. The values in a vacuum are on the same structures. There most ions with two or more negative charges don't bind their last electrons, which only the basis holds in. CCSD(T) is a composite estimate of its basis limit in a vacuum, with ωB97M-V's solvation energy added: Hartree–Fock in quadruple zeta, MP2's correlation extrapolated from triple and quadruple zeta (both by PySCF), and Psi4's DLPNO-CCSD(T) less its local MP2 in triple zeta, with its normal cut-offs, but for a tight one on pairs and looser ones on triples. The bases are jun-cc-pV(n+d)Z for H, B to F and Al to Cl, cc-pwCVnZ for the d block, and aug-cc-pwCVnZ less its highest diffuse shell for the heavier p block, with core potentials from Cu on. The d block's outer cores and the heavier p block's d shells are correlated, and other cores are frozen. On 14 small reactions of ours, the local approximation was 0.014 eV (0.6% of their mean size) from canonical CCSD(T) on average, and at most 0.04 eV (3%), and bound every complex a little too weakly.", "water": "With outer waters, a water molecule's chemical potential is the step from (H₂O)₁₂ to (H₂O)₁₃, by the means of about 16 searches of each. Without them, it's that of one molecule in the continuum, at 55.34 mol/L.", "properties": "Charges, spins and Wiberg's bond orders are of ωB97M-V's orbitals in SMD, in intrinsic atomic orbitals that are built on the free atoms' Hartree–Fock orbitals. The frontier levels are that calculation's too, where the lowest empty one is often a diffuse state, and the dipole is about the centre of mass.", "tests": "Of 464 species that were searched again with twice the starts, 13 came out over 14 kJ/mol lower with outer waters, which is 2.5 powers of ten in a constant, and 13 as much higher. The largest fall was 25 kJ/mol. Of 925 searches of outer waters on ions that had several, 1 ended over 25 kJ/mol above their middle one, or the lower of two. Such a stray is left out, but wouldn't be noticed in a complex with a ligand, which nearly always has only one. In 189 reactions with no outer waters, ωB97M-V/def2-QZVPPD was 2.9 kJ/mol from the main method on average (4.2% of their free energies' mean size). In 189 reactions with no outer waters, ωB97M-V by Psi4 was 0.9 kJ/mol from the main method on average (1.3% of their free energies' mean size).", "runs": "The runs below include those on rival forms, whose warnings needn't apply to the forms that are used."}, "results": [{"model": "with 12 outer waters", "equation": "[SiO(H₂SiO₄)(OH)₂]²⁻ + H₄SiO₄ ⇌ [SiO(H₂SiO₄)(H₃SiO₄)(OH)]²⁻ + H₂O", "known_error": "We found too few measured constants of this sort to check it. As a rough guide, this is the check of our binding constants. Against 553 binding constants that were measured, or follow from measured constants, ωB97M-V's values with 12 outer waters were 2.5 powers of ten off on average (50% of their mean size), with a mean error of +1.8.", "scatter": "Independent searches of one solute's outer waters scatter by about 6 kJ/mol, which here is a standard deviation of about 1.5 in the value.", "log₁₀ K of exchange": {"ωB97M-V": 4.9, "PBE0-D3(BJ)": 5.2, "r²SCAN-D4": 4.4, "CCSD(T)": 4.9}, "agreement": "The 4 methods agree in sign, and span 0.8, or 16% of ωB97M-V's value. They share the structures and the model of the water, whose errors aren't in that spread."}, {"model": "with no outer waters", "equation": "[SiO(H₂SiO₄)(OH)₂]²⁻ + H₄SiO₄ ⇌ [SiO(H₂SiO₄)(H₃SiO₄)(OH)]²⁻ + H₂O", "known_error": "We found too few measured constants of this sort to check it. As a rough guide, this is the check of our binding constants. Against 553 binding constants that were measured, or follow from measured constants, ωB97M-V's values with no outer waters were 9.3 powers of ten off on average (185% of their mean size), with a mean error of +9.3.", "log₁₀ K of exchange": {"ωB97M-V": 6.9, "PBE0-D3(BJ)": 7.9, "r²SCAN-D4": 8.1, "LC-ωPBE-D3(BJ)": 7.6, "CCSD(T)": 6.9}, "agreement": "The 5 methods agree in sign, and span 1.2, or 17% of ωB97M-V's value. They share the structures and the model of the water, whose errors aren't in that spread.", "in_another_continuum": {"ωB97M-V in C-PCM": 9.2}}], "free_energy's_parts_kJ_per_mol": {"ωB97M-V energy in a vacuum": -157.0, "ωB97M-V SMD solvation": 93.5, "B3LYP-D4 nuclear motion, with spin and symmetry": 23.9, "total with no outer waters": -39.6, "ωB97M-V change to the model with outer waters": 11.9, "total with 12 outer waters": -27.7}, "species": [{"species": "[SiO(H₂SiO₄)(OH)₂]²⁻", "spin": "singlet", "coordination_number": 4, "shape": "tetrahedral", "bonds_to_the_centre": [{"donor": "O of H₂SiO₄", "B3LYP-D4_lengths_Å": [1.672], "ωB97M-V_bond_orders": [0.65]}, {"donor": "O", "B3LYP-D4_lengths_Å": [1.572], "ωB97M-V_bond_orders": [1.1]}, {"donor": "OH", "B3LYP-D4_lengths_Å": [1.666, 1.683], "ωB97M-V_bond_orders": [0.69, 0.65]}], "ωB97M-V_charges_e": {"Si": 1.85, "H₂SiO₄": -1.45, "O": -1.24, "OH, on average": -0.58}, "the_ligands'_movable_protons_are_on": {"O": 2}, "most_positive_proton": {"on": "O", "ωB97M-V_charge_e": 0.409, "B3LYP-D4_bond_length_Å": 0.968}, "ωB97M-V_levels_eV": {"highest filled": -9.464, "lowest empty": 0.753}, "ωB97M-V_dipole_D": 9.31, "ωB97M-V_SMD_solvation_energy_kJ_per_mol": -902.9, "CCSD_T1_diagnostic": 0.014, "B3LYP-D4_zero_point_energy_kJ_per_mol": 180.5, "symmetry_number": 1, "searched": {"relaxations by the learned potential": 660, "constitutions ranked by DFT": 47, "forms that DFT began to relax": 14}, "other_forms": [{"form": "[Si(H₂SiO₄)(OH)₄]²⁻", "spin": "singlet", "shape": "trigonal bipyramidal", "donors": {"O of H₂SiO₄": 1, "OH": 4}, "the_ligands'_movable_protons_are_on": {"O": 2}, "free_energy_above_it_with_no_outer_waters_kJ_per_mol": {"ωB97M-V": 22.5, "PBE0-D3(BJ)": 25.4, "r²SCAN-D4": 21.0, "LC-ωPBE-D3(BJ)": 24.4}}], "its_clusters_with_outer_waters": [{"hydrogen_bonds_given_to_the_outer_waters": 4, "hydrogen_bonds_taken_from_them": 9, "ωB97M-V_charge_on_them_e": -0.51, "B3LYP-D4_bonds_to_the_centre_Å": {"O of H₂SiO₄": [1.639], "O": [1.588], "OH": [1.648, 1.677]}, "ωB97M-V_chemical_potential_less_that_with_no_outer_waters_kJ_per_mol": -48.0}]}, {"species": "H₄SiO₄", "spin": "singlet", "the_ligands'_movable_protons_are_on": {"O": 4}, "most_positive_proton": {"on": "O", "ωB97M-V_charge_e": 0.428, "B3LYP-D4_bond_length_Å": 0.969}, "ωB97M-V_most_negative_donor's_charge_e": -0.92, "ωB97M-V_levels_eV": {"highest filled": -11.719, "lowest empty": 0.585}, "ωB97M-V_dipole_D": 0.04, "ωB97M-V_SMD_solvation_energy_kJ_per_mol": -61.8, "CCSD_T1_diagnostic": 0.011, "B3LYP-D4_zero_point_energy_kJ_per_mol": 146.7, "symmetry_number": 2, "searched": {"relaxations by the learned potential": 176, "constitutions ranked by DFT": 1, "forms that DFT began to relax": 5}, "its_clusters_with_outer_waters": [{"hydrogen_bonds_given_to_the_outer_waters": 4, "hydrogen_bonds_taken_from_them": 5, "ωB97M-V_charge_on_them_e": 0.13, "ωB97M-V_chemical_potential_less_that_with_no_outer_waters_kJ_per_mol": 3.9}, {"hydrogen_bonds_given_to_the_outer_waters": 4, "hydrogen_bonds_taken_from_them": 5, "ωB97M-V_charge_on_them_e": 0.13, "ωB97M-V_chemical_potential_less_that_with_no_outer_waters_kJ_per_mol": 3.7}, {"hydrogen_bonds_given_to_the_outer_waters": 4, "hydrogen_bonds_taken_from_them": 5, "ωB97M-V_charge_on_them_e": 0.12, "ωB97M-V_chemical_potential_less_that_with_no_outer_waters_kJ_per_mol": 6.5}]}, {"species": "[SiO(H₂SiO₄)(H₃SiO₄)(OH)]²⁻", "spin": "singlet", "coordination_number": 4, "shape": "tetrahedral", "bonds_to_the_centre": [{"donor": "O of H₂SiO₄", "B3LYP-D4_lengths_Å": [1.645], "ωB97M-V_bond_orders": [0.68]}, {"donor": "O of H₃SiO₄", "B3LYP-D4_lengths_Å": [1.677], "ωB97M-V_bond_orders": [0.63]}, {"donor": "O", "B3LYP-D4_lengths_Å": [1.581], "ωB97M-V_bond_orders": [1.03]}, {"donor": "OH", "B3LYP-D4_lengths_Å": [1.661], "ωB97M-V_bond_orders": [0.7]}], "ωB97M-V_charges_e": {"Si": 1.86, "H₂SiO₄": -1.35, "H₃SiO₄": -0.82, "O": -1.18, "OH": -0.52}, "the_ligands'_movable_protons_are_on": {"O": 5}, "most_positive_proton": {"on": "O", "ωB97M-V_charge_e": 0.418, "B3LYP-D4_bond_length_Å": 0.969}, "ωB97M-V_levels_eV": {"highest filled": -9.834, "lowest empty": 0.678}, "ωB97M-V_dipole_D": 4.7, "ωB97M-V_SMD_solvation_energy_kJ_per_mol": -840.4, "CCSD_T1_diagnostic": 0.0131, "B3LYP-D4_zero_point_energy_kJ_per_mol": 270.7, "symmetry_number": 0.5, "searched": {"relaxations by the learned potential": 308, "constitutions ranked by DFT": 26, "forms that DFT began to relax": 9}, "other_forms": [{"form": "[Si(H₂SiO₄)₂(OH)₂]²⁻", "spin": "singlet", "shape": "tetrahedral", "donors": {"O of H₂SiO₄": 2, "OH": 2}, "the_ligands'_movable_protons_are_on": {"O": 4}, "free_energy_above_it_with_no_outer_waters_kJ_per_mol": {"ωB97M-V": 9.2, "PBE0-D3(BJ)": 10.1, "r²SCAN-D4": 10.3, "LC-ωPBE-D3(BJ)": 9.7}}, {"form": "[Si(H₂SiO₄)(H₃SiO₄)(OH)₃]²⁻", "spin": "singlet", "shape": "trigonal bipyramidal", "donors": {"O of H₃SiO₄": 1, "O of H₂SiO₄": 1, "OH": 3}, "the_ligands'_movable_protons_are_on": {"O": 5}, "free_energy_above_it_with_no_outer_waters_kJ_per_mol": {"ωB97M-V": 28.0, "PBE0-D3(BJ)": 32.8, "r²SCAN-D4": 29.5, "LC-ωPBE-D3(BJ)": 30.1}}], "B3LYP-D4_harmonic_wavenumbers_cm⁻¹": "18 39 50 109 149 161 175 199 211 225 228 257 270 277 308 323 337 342 354 376 392 408 423 451 476 608 668 774 791 798 801 827 835 871 885 890 900 944 957 996 1014 1026 1031 1238 1296 2307 2975 3815 3817 3819 3821", "B3LYP-D4_atoms_Å": "Si 0.000 0.000 0.000; O -0.844 1.411 -0.048; Si -0.548 3.031 0.011; O 0.743 3.448 0.826; O -1.935 3.744 0.602; O -0.542 3.456 -1.600; O 1.553 0.379 -0.509; Si 2.859 0.715 0.430; O 2.991 2.313 0.660; O 4.268 0.278 -0.298; O 2.649 -0.155 1.811; O 0.074 -0.711 1.411; O -0.706 -0.882 -1.217; H -1.980 3.833 1.565; H -0.315 4.377 -1.793; H 2.070 2.805 0.723; H 4.453 -0.669 -0.377; H 1.689 -0.470 1.851; H -0.473 -1.821 -1.244", "forms_compared_with_outer_waters": {"about": "Each is from its own search, and as DFT left it. Their free energies are by ωB97M-V and the learned potential's vibrations, and are unsure by about 10 kJ/mol. ", "forms": [{"form": "[SiO(H₂SiO₄)(H₃SiO₄)(OH)]²⁻", "spin": "singlet", "shape": "tetrahedral", "donors": {"O of H₂SiO₄": 1, "O of H₃SiO₄": 1, "O": 1, "OH": 1}, "the_ligands'_movable_protons_are_on": {"O": 5}, "free_energy_kJ_per_mol": 0}, {"form": "[Si(H₂SiO₄)₂(OH)₂]²⁻", "spin": "singlet", "shape": "tetrahedral", "donors": {"O of H₂SiO₄": 2, "OH": 2}, "the_ligands'_movable_protons_are_on": {"O": 4}, "free_energy_kJ_per_mol": 5}]}, "its_clusters_with_outer_waters": [{"hydrogen_bonds_given_to_the_outer_waters": 4, "hydrogen_bonds_taken_from_them": 8, "ωB97M-V_charge_on_them_e": -0.3, "B3LYP-D4_bonds_to_the_centre_Å": {"O of H₂SiO₄": [1.644], "O of H₃SiO₄": [1.668], "O": [1.594], "OH": [1.639]}, "ωB97M-V_chemical_potential_less_that_with_no_outer_waters_kJ_per_mol": -40.4}], "the_first_cluster's_B3LYP-D4_atoms_Å": "Si 0.000 0.000 0.000; O -0.621 1.387 -0.626; Si -0.519 3.021 -0.462; O 0.978 3.572 -0.516; O -1.262 3.446 0.959; O -1.482 3.576 -1.681; O 1.645 0.249 0.119; Si 2.508 1.019 1.285; O 2.940 2.508 0.809; O 3.874 0.220 1.661; O 1.484 1.097 2.592; O -0.560 -0.342 1.453; O -0.260 -1.207 -1.078; H -0.662 3.561 1.742; H -1.501 4.561 -1.797; H 2.197 2.985 0.303; H 3.728 -0.660 2.105; H 0.657 0.567 2.432; H 0.048 -1.050 -2.014; O 0.420 3.591 3.081; H -0.061 3.567 3.922; H 0.836 2.700 2.997; O -2.621 1.228 2.046; H -1.864 0.593 1.881; H -2.267 2.079 1.709; O 3.272 -2.134 2.826; H 3.449 -2.101 3.778; H 2.289 -2.247 2.751; O -4.222 0.460 -0.008; H -5.136 0.452 0.313; H -3.676 0.744 0.774; O 2.953 0.614 -3.047; H 2.753 1.582 -2.935; H 3.565 0.571 -3.797; O 0.581 -2.460 2.504; H 0.099 -1.644 2.152; H 0.074 -2.764 3.271; O -1.307 6.285 -1.904; H -1.938 6.738 -1.324; H -0.428 6.381 -1.453; O 1.160 6.202 -0.726; H 1.130 5.206 -0.591; H 1.189 6.579 0.166; O 2.332 3.234 -2.754; H 1.813 3.366 -1.903; H 3.124 3.783 -2.653; O -3.916 2.270 -2.126; H -4.007 1.649 -1.369; H -3.066 2.736 -1.968; O 0.615 -0.674 -3.547; H 0.821 -1.474 -4.054; H 1.488 -0.220 -3.409; O 0.434 -3.735 -0.016; H 0.505 -3.445 0.919; H 0.188 -2.907 -0.482"}], "run_times": ["a search by a learned potential (OrbMol-v2, with a cheap continuum), with single points by B3LYP-D4 in C-PCM water in PySCF (19 atoms): 217 s on 16 vCPUs (AMD EPYC).", "relaxation of the likeliest forms by B3LYP-D4 in C-PCM water, in PySCF, 3 runs (13 to 19 atoms): 176 to 438 s each on 8 vCPUs (Intel Xeon).", "a search by a learned potential (OrbMol-v2, with a cheap continuum), with single points and forces by B3LYP-D4 in C-PCM water in PySCF, 3 runs (19 to 25 atoms): 224 to 804 s each on 16 vCPUs (AMD EPYC, Intel Xeon).", "a search by a learned potential (OrbMol-v2, with a cheap continuum), with single points by B3LYP-D4 in C-PCM water in PySCF, 2 runs (3 to 9 atoms): 18 to 60 s each on 8 vCPUs (AMD EPYC).", "relaxation of the likeliest forms by B3LYP-D4 in C-PCM water, in PySCF, 2 runs (3 to 9 atoms): 17 to 154 s each on 4 vCPUs (AMD EPYC).", "vibrations by B3LYP-D4 in C-PCM water, in PySCF, 2 runs (3 to 9 atoms): 5 to 172 s each on 4 vCPUs (AMD EPYC).", "def2-TZVPD single points in PySCF, in four functionals in SMD water, and in ωB97M-V also in C-PCM and a vacuum, 17 runs (3 to 19 atoms): 11 to 985 s each on 4 vCPUs (AMD EPYC, Intel Xeon).", "vibrations by B3LYP-D4 in C-PCM water, in PySCF, 6 runs (13 to 22 atoms): 148 to 694 s each on 16 vCPUs (AMD EPYC, Intel Xeon).", "a search for forms with more bound waters by a learned potential (OrbMol-v2, with a cheap continuum), with single points by B3LYP-D4 in C-PCM water in PySCF, 2 runs (19 to 25 atoms): 82 to 182 s each on 8 vCPUs (AMD EPYC, Intel Xeon).", "a search of outer waters by a learned potential (OrbMol-v2, with a cheap continuum), 6 runs (45 to 55 atoms): 576 to 991 s each on 32 vCPUs (AMD EPYC, Intel Xeon).", "relaxation with outer waters by B3LYP-D4 in C-PCM water, in PySCF, 4 runs (45 to 49 atoms): 342 to 830 s each on 16 vCPUs (AMD EPYC).", "vibrations with outer waters by B3LYP-D4 in C-PCM water, in PySCF, 8 runs (45 to 55 atoms): 1,294 to 2,213 s each on 32 vCPUs (AMD EPYC).", "def2-TZVPD single points in PySCF, in three functionals in SMD water, 4 runs (45 to 49 atoms): 561 to 1,046 s each on 16 vCPUs (AMD EPYC, Intel Xeon).", "relaxation of the likeliest forms by B3LYP-D4 in C-PCM water, in PySCF (22 atoms): 578 s on 16 vCPUs (Intel Xeon).", "def2-TZVPD single points in PySCF, in four functionals in SMD water, and in ωB97M-V also in C-PCM and a vacuum (22 atoms): 454 s on 8 vCPUs (AMD EPYC).", "relaxation with outer waters by B3LYP-D4 in C-PCM water, in PySCF, 2 runs (55 atoms): 1,018 to 1,769 s each on 32 vCPUs (AMD EPYC, Intel Xeon).", "def2-TZVPD single points in PySCF, in three functionals in SMD water, 2 runs (55 atoms): 817 to 872 s each on 32 vCPUs (AMD EPYC)."]}